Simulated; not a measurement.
{"formula": "Sr6TeSe3S2", "space_group": "C2/m", "property": "lattice thermal conductivity", "of": {"temperature_K": 300}, "method": {"name": "the phonons' Boltzmann equation with three-phonon, four-phonon and isotope scattering, and wave-like tunnelling between branches, on forces from r²SCAN+rVV10", "program": "The DFT code, phono3py 4.13 and FourPhonon 1.3, with our own scripts for the force constants", "known_error": "In our test of r²SCAN near 300 K on 44 crystals that are bonded in three dimensions, it lay typically 13% above single crystals' measured values and 50% above polycrystals', and one in ten was off by a factor of 2."}, "notes": ["Te and Se are ordered here on sites with like surroundings, over which a real sample may mix them at random. The conductivity is the ordered model's. Scattering by disorder is left out, so the disordered alloy's may be several times lower, above all where it mixes unlike masses.", "The conductivity is a mean over directions, for the perfect lattice as it is at 0 K, whether or not that survives to this temperature.", "The force constants were fitted to the forces in 118 randomly displaced supercells, with Born charges found by perturbation theory with r²SCAN.", "The strongest bonds set the cubic forces' share, which says little of a loosely held atom.", "The carriers' medians are weighted by the heat that each mode carries, and that of the free path needn't be the product of the other two. These medians follow whichever modes still carry the heat, so more scattering can raise them.", "Branches are counted from the lowest at each wavevector.", "The phonons' mesh has 630 wavevectors, and a listed mode's share of the heat is that of all its equivalent wavevectors together. The modes nearest Γ also stand for the longer waves that the mesh misses, so their shares, and those of the lowest frequencies, depend on the mesh.", "Tunnelling between branches is in the conductivity, and is left out of the shares of the heat and of the medians.", "An element's sites are numbered in the order in which the structure lists them.", "Wavevectors q are in the reciprocal axes of the conventional cell.", "The values leave out spin–orbit coupling.", "The remaining notes are on the crystal's structure and ground state.", "The gap in r²SCAN+rVV10 is typically 20 to 30% too narrow, by our tests.", "With spin–orbit coupling a gap in r²SCAN+rVV10 is usually too narrow, so it needn't be nearer the real one than the gap without."], "structure": {"cell": {"a": 19.232, "b": 4.412, "c": 8.846, "beta": 103.22}, "sites": [["Sr", "4i", 0.1696, 0, 0.5786], ["Sr", "4i", 0.1718, 0, 0.0929], ["Sr", "4i", 0.4969, 0, 0.736], ["Te", "2a", 0, 0, 0], ["Se", "2c", 0, 0, 0.5], ["Se", "4i", 0.3346, 0, 0.1693], ["S", "4i", 0.3317, 0, 0.663]], "relaxed_in": "r²SCAN+rVV10", "starting_structure": "a calculated one from the Alexandria database"}, "values": {"conductivity_W_per_m_K": 5.0, "conductivity_by_axis_W_per_m_K": {"a": 4.7, "b": 5.5, "c": 4.7}, "principal_conductivities_W_per_m_K": [4.6, 4.8, 5.5], "isotopically_pure_conductivity_W_per_m_K": 5.1, "conductivity_in_100_nm_grains_W_per_m_K": 3.2, "conductivity_by_axis_within_one_100_nm_grain_W_per_m_K": {"a": 2.7, "b": 3.6, "c": 3.2}, "frequency_below_which_heat_is_carried_in_100_nm_grains_cm-1": {"50%": 63, "90%": 117}, "percent_of_heat_by_the_lowest_three_branches_in_100_nm_grains": 53, "lattice_thermal_diffusivity_mm2_per_s": 3.8, "isochoric_heat_capacity_MJ_per_m3_K": 1.31, "heat_carriers": {"median_free_path_nm": 39, "median_speed_km_per_s": 2.2, "median_lifetime_ps": 17, "percent_of_heat_capacity_that_carries_half_the_heat": 1.9}, "frequency_below_which_heat_is_carried_cm-1": {"50%": 48, "90%": 106}, "percent_of_heat_by_frequency_cm-1": {"0 to 20": 17, "20 to 40": 23, "40 to 60": 22, "60 to 80": 19, "80 to 100": 6, "100 to 120": 6, "120 to 140": 3, "over 140": 3}, "percent_of_heat_by_branch": {"1": 35, "2": 18, "3": 15, "4": 6, "5": 5, "6": 2, "7 to 36": 19}, "modes_that_carry_the_most_heat": [{"branch": 1, "at": "q = (0, 1/15, 0)", "equivalent_wavevectors": 2, "frequency_cm-1": 11, "speed_km_per_s": 2.2, "lifetime_ps": 570, "percent_of_heat": 3.5}, {"branch": 1, "at": "q = (0, 1/15, 1/7)", "equivalent_wavevectors": 4, "frequency_cm-1": 17, "speed_km_per_s": 2.2, "lifetime_ps": 280, "percent_of_heat": 3.1}, {"branch": 2, "at": "q = (1/3, 0, 0)", "equivalent_wavevectors": 2, "frequency_cm-1": 13, "speed_km_per_s": 2.2, "lifetime_ps": 390, "percent_of_heat": 2.9}, {"branch": 1, "at": "q = (1/3, 0, 0)", "equivalent_wavevectors": 2, "frequency_cm-1": 13, "speed_km_per_s": 2.2, "lifetime_ps": 390, "percent_of_heat": 2.9}, {"branch": 1, "at": "q = (1/3, 1/15, −1/7)", "equivalent_wavevectors": 4, "frequency_cm-1": 20, "speed_km_per_s": 2.2, "lifetime_ps": 220, "percent_of_heat": 2.5}, {"branch": 1, "at": "q = (1/3, 1/15, 1/7)", "equivalent_wavevectors": 4, "frequency_cm-1": 23, "speed_km_per_s": 2.2, "lifetime_ps": 170, "percent_of_heat": 1.6}, {"branch": 2, "at": "q = (0, 1/15, 1/7)", "equivalent_wavevectors": 4, "frequency_cm-1": 17, "speed_km_per_s": 2.5, "lifetime_ps": 80, "percent_of_heat": 1.2}, {"branch": 3, "at": "q = (1/3, 0, −1/7)", "equivalent_wavevectors": 2, "frequency_cm-1": 30, "speed_km_per_s": 4.2, "lifetime_ps": 46, "percent_of_heat": 1.1}], "heat_capacity_weighted_anharmonic_linewidth_percent_of_frequency": 1.3, "cubic_forces_at_classical_thermal_displacements_percent_of_harmonic": 18, "four_phonon_percent_of_heat_carrying_phonons_scattering": 8, "tunnelling_percent_of_conductivity": 4}, "ground_state": {"method": "r²SCAN+rVV10", "program": "dft", "energy_above_hull_meV_per_atom": 30, "magnetic_order": "none"}, "notes_on_the_results": {"notes": ["The direction of the lowest principal value lies 37° from a.", "The conductivity would be 11% higher without four-phonon scattering, and 1% lower in the relaxation-time approximation.", "Our own correction for the longest sound waves, which phono3py's mesh samples poorly, gives 10% of the conductivity.", "The grains' walls are taken to scatter every phonon. The conductivity in grains includes 0.22 W/(m K) of tunnelling, which was calculated again with the walls' scattering added to the modes' widths. The values by axis within one grain include tunnelling.", "Tunnelling isn't calculated again for the mean values without four-phonon scattering and with one isotope of each element, but is held at 0.22 W/(m K).", "By the fitted force constants, the lowest optical mode at Γ is 56 cm⁻¹, moving the atoms mostly along b, with 52% of its kinetic energy on Sr (24% on Sr3 and 20% on Sr2), 26% on Te and 20% on Se (10% on Se2); and the lowest mode of the waves that double the cell, at the zone-boundary point q = (1, 0, 0), is 36 cm⁻¹, with 47% of its kinetic energy on Sr (37% on Sr3), 30% on Te and 21% on Se (16% on Se1). Under 40 cm⁻¹ the fit can be off by tens of cm⁻¹, and can hide a weak instability. A mode can be low because its atoms are heavy, so these shares needn't show which atom is held most loosely.", "A separate calculation of its harmonic spectrum, by frozen waves, found no imaginary mode at its own wavevectors."]}, "run_times": {"this_property": ["Drawing of randomly displaced supercells: 2 s on 4 vCPUs (AMD EPYC).", "r²SCAN+rVV10 single point, 122 runs: from 8 s (36 atoms, 8 k-points) to 47 s (60 atoms, 9 k-points) on 16 vCPUs, summing to 31 min.", "r²SCAN DFPT permittivity and Born charges with their ground state (12 atoms, 36 k-points, further k-points of its own for the field's response): 50 s on 16 vCPUs (AMD EPYC).", "phono3py and FourPhonon, phonon Boltzmann transport with three-phonon scattering and randomly sampled four-phonon processes, after a fit of force constants to given forces (12 atoms, 630 three-phonon q-points): 3.9 min on 16 vCPUs (Intel Xeon).", "Together these used 9.6 vCPU-hours."]}}